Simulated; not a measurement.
{"formula": "RuOCl2", "space_group": "Immm", "property": "effective masses", "method": {"name": "r²SCAN+rVV10 without spin–orbit coupling or phonons, as the bare bands' conductivity masses, averaged over each edge's carriers at 300 K", "program": "The DFT code and BoltzTraP2 26.3.1", "known_error": "We have no test on magnets, whose masses depend strongly on the functional."}, "notes": ["The layers lie in the ab plane.", "A carrier's mass is the harmonic mean over directions.", "The distance to the next band is the least at one k-point, among the states within 0.1 eV of the edge.", "The moments are held in their order, which a real crystal may have lost at 300 K. Another order, even of nearly the same energy, can halve or double a heavy mass.", "Values are capped at 50 mₑ. A heavier mass is only rough, and the interpolation's noise can make it far too light.", "The remaining notes are on the crystal's structure and ground state.", "Without a U, the gap in r²SCAN+rVV10 of a compound with moments on an open d shell can be several times too narrow.", "r²SCAN+rVV10 can choose the wrong magnetic order, or give one to a crystal that really has none."], "caution": "Some of these results are doubtful; see the notes after them.", "values": {"electron_mass_mₑ": 0.48, "electron_masses_by_direction_mₑ": {"along b": 0.16, "along a": 11, "along c": "over 50"}, "electron_mass_within_layers_mₑ": 0.32, "electron_density_of_states_mass_mₑ": 6.5, "effective_density_of_conduction_states_at_300_K_per_cm3": 4.2e+20, "distance_to_the_next_conduction_band_of_its_spin_eV": 0.0, "hole_mass_mₑ": 0.56, "hole_masses_by_direction_mₑ": {"along b": 0.19, "along a": 12, "along c": 28}, "hole_mass_within_layers_mₑ": 0.38, "hole_density_of_states_mass_mₑ": 6.9, "effective_density_of_valence_states_at_300_K_per_cm3": 4.6e+20, "distance_to_the_next_valence_band_of_its_spin_eV": 0.0}, "structure": {"cell": {"a": 3.533, "b": 3.662, "c": 11.233}, "sites": [["Ru", "2a", 0, 0, 0], ["O", "2d", 0.5, 0, 0.5], ["Cl", "4j", 0.5, 0, 0.1432]], "relaxed_in": "r²SCAN+rVV10", "starting_structure": "a calculated one from the Materials Project"}, "ground_state": {"method": "r²SCAN+rVV10", "program": "dft", "energy_above_hull_meV_per_atom": 0, "magnetic_order": "antiferromagnetic"}, "notes_on_the_results": {"notes": ["Electrons: 0.16 mₑ along b, 11.0 along a and 55 along c, with a harmonic mean of 0.48. Within the layers the mass runs from 0.16 mₑ along b to 11.0 along a, with a harmonic mean of 0.32. Their density-of-states mass, with all bands and valleys, is 6.52 mₑ. At the edge's own wavevector, the next band of its spin lies 0.07 eV higher. Among the states within 0.1 eV of the edge, that vertical distance falls to zero.", "The gap of these bands, 0.83 eV, is well under HSE06's, 2.09, so a light band's mass is probably too light.", "The magnetic cell is twice as large as the crystal's primitive cell. That folds the bands, so the next band can be the same one, brought from another wavevector.", "The remaining notes are on the crystal's structure and ground state.", "The ground state leaves out spin–orbit coupling, which is strong on Ru, and can change or remove the moments, and with them the order and any gap."]}, "run_times": {"this_property": ["r²SCAN+rVV10 single point with band energies, 6 runs (8 atoms, 288 k-points, spin-polarised): from 5 s (bands at 2 k-points) to 18 s (bands at 320 k-points) on 16 vCPUs (AMD EPYC), summing to 84 s.", "BoltzTraP2, band interpolation and Boltzmann transport (8 atoms, 8 bands, 635 irreducible k-points): 10 s on 4 vCPUs (Intel Xeon).", "Together these used 23 vCPU-minutes."]}}